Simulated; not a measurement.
{"reaction": "Ge2H6 + NH3 → GeH2(GeH3)(NH2) + H2", "what": "Exchange of H in digermane with NH3, in the gas", "ligands": {"GeH3": "germyl", "NH2": "amido"}, "about": "Each species is calculated as one uncharged molecule in vacuum, in its lowest form found, whatever its form in a real solid, liquid or vapour. Molecules are chosen to fill series, and some have never been made.", "series": ["Exchange of H in GeH3(GeH3) with a co-reactant, in the gas"], "method": {"program": "The DFT code, in Gaussian basis sets, with all electrons and scalar relativity (X2C).", "structures": "Shapes, conformers and spins were searched with the learned potential OrbMol-v2. The lowest few of each spin were then relaxed in PBE0-D3(BJ), which also gave the harmonic vibrations. That used x2c-TZVPPall on C and H, and the energies' basis on other atoms.", "energies": "Single points on those structures, each with a search for lower electronic states, in x2c-TZVPPall (quadruple zeta from K on) with added diffuse functions, and with no counterpoise correction. Open shells are unrestricted, and so is a singlet where that lowers it. Each species has the spin that is lowest in ωB97M-V, which is the main method. ωB97M(2) is a double hybrid.", "CCSD(T)": "On restricted Hartree–Fock orbitals, in x2c-TZVPPall, plus MP2's change on going to x2c-QZVPPall with added diffuse functions. Hf to Hg instead have cc-pwCVTZ-PP and cc-pwCVQZ-PP, with core potentials. The valence is correlated, with any shells just under it, and the rest is frozen. It isn't extrapolated to a complete basis.", "thermal_terms": "An ideal gas at 1 bar, of rigid rotors with PBE0-D3(BJ)'s unscaled harmonic vibrations. The entropy of modes under about 100 cm⁻¹ is damped by Grimme's formula. Only one conformer counts, so entropies and free energies of floppy molecules are rough. All the methods share these terms, and the spin–orbit shift.", "charges_and_bond_orders": "Intrinsic charges and spin populations come from the DFT code's own form of intrinsic atomic orbitals, and bond orders are Wiberg–Mayer indices in similar orbitals.", "spin_orbit_coupling": "Only degenerate radicals' first-order lowering is counted, from their PBE0 orbitals, or for a free atom from the DFT code's built-in PBE atom."}, "check_against_measurements": "This reaction counts as unchecked, as the check had too few cases like it. On 30 measured exchange enthalpies (nearly all the mean, per ligand, of replacing all of a centre's halides, methyls or hydrides with HF or water), ωB97M-V is off by a mean of 5 kJ/mol (11%), and passes the marks that were set beforehand.", "check_of_the_search": "Of 139 random reactions that were searched again, with 2.5 times the effort and other random starts, 0 of 263 species and 2 of 32 saddles came out over 4 kJ/mol lower. The largest fall in a barrier was 41 kJ/mol (13%). The reaction enthalpies moved by a mean of 0.1 kJ/mol (0.04%). That leaves out 1 whose repeat hadn't ended.", "products_less_reactants": {"enthalpy_at_298_K_kJ_per_mol": {"ωB97M-V": 21.7, "PBE0-D3(BJ)": 23.3, "r²SCAN-D4": 17.9, "ωB97M(2)": 20.0, "CCSD(T)": 18.8}, "agreement": "The 5 values agree on its sign. They span 5 kJ/mol, or 25% of ωB97M-V's.", "its_parts_kJ_per_mol": {"ωB97M-V electronic energy": 34.1, "spin–orbit shift": 0.0, "PBE0-D3(BJ) zero-point energy": -15.2, "heating to 298 K": 2.9}, "PBE0-D3(BJ)_entropy_at_298_K_J_per_mol_K": -11, "ωB97M-V_Gibbs_energy_at_1_bar_kJ_per_mol": {"298 K": 25, "500 K": 27, "700 K": 28}, "D3(BJ)_dispersion's_part_of_PBE0's_value_kJ_per_mol": -3.4}, "barrier": {"path": "One step, in the reactant's spin, in which one molecule of the co-reactant binds to the centre, and passes a hydrogen to the leaving ligand's donor atom. No other mechanism was searched, and one may be faster. Any complex of the two reactants isn't calculated here. Where a Lewis acid meets a base such as NH3 or H2O, the barrier from their complex can be higher by 100 kJ/mol or more.", "search": "It's the lowest found in 16 tries with the learned potential OrbMol-v2, refined in PBE0-D3(BJ). It was followed downhill to both sides in PBE0-D3(BJ) too.", "check_against_measurements": "This kind of step is unchecked, as the check had no such case. A check on 9 measured activation energies (of β-hydride elimination from alkyls of B, Al and Ga, and of the decay of SiH4, Si2H6 and GeH4) missed its marks, as only 5 gave a saddle in PBE0. With ωB97M-V added for such saddles, 9 of the same cases give one, and ωB97M-V is off by a mean of 10 kJ/mol (6.3%), and most on Si2H6, whose saddle lies under its products. Its changes between like molecules are 83% off, and too few are clear for a verdict.", "from_the_separate_reactants_to_the_saddle_without_tunnelling": {"enthalpy_at_298_K_kJ_per_mol": {"ωB97M-V": 200.1, "PBE0-D3(BJ)": 185.7, "r²SCAN-D4": 187.0, "ωB97M(2)": 205.9, "CCSD(T)": 208.6}, "agreement": "The 5 values agree on its sign. They span 23 kJ/mol, or 11% of ωB97M-V's.", "its_parts_kJ_per_mol": {"ωB97M-V electronic energy": 211.3, "spin–orbit shift": 0.0, "PBE0-D3(BJ) zero-point energy": -5.9, "heating to 298 K": -5.2}, "PBE0-D3(BJ)_entropy_at_298_K_J_per_mol_K": -134, "ωB97M-V_Gibbs_energy_at_1_bar_kJ_per_mol": {"298 K": 240, "500 K": 267, "700 K": 294}, "D3(BJ)_dispersion's_part_of_PBE0's_value_kJ_per_mol": -9.2}, "saddle_in_PBE0-D3(BJ)": {"imaginary_wavenumber_cm⁻¹": 956, "breaking": [{"bond": "N–H", "length_Å": 1.134, "order": 0.58}, {"bond": "Ge–H", "length_Å": 2.178, "order": 0.25}], "forming": [{"bond": "H–H", "length_Å": 1.272, "order": 0.27}, {"bond": "Ge–N", "length_Å": 1.996, "order": 0.62}], "moving_hydrogen's_intrinsic_charge_e": 0.27, "centre's_intrinsic_charge_e": 0.46, "atoms_Å": "Ge 0.000 0.000 0.000; H -0.735 -0.712 -1.183; H 0.404 -1.098 0.973; H 0.305 1.355 1.678; Ge 1.635 1.554 -0.796; H 0.954 2.921 -0.852; H 2.797 1.582 0.185; H 2.144 1.214 -2.208; N -1.661 0.863 0.693; H -0.941 1.349 1.423; H -2.127 1.490 0.045; H -2.341 0.232 1.104"}}, "rates": {"method": "Transition-state theory for this one path, with no tunnelling or recrossing, for a free precursor molecule in 100 Pa of the co-reactant. It's capped where the step or its reverse would outrun the collisions of hard spheres 5 Å across. Where the two bind by over about 90 kJ/mol, most of the precursor can be held as their complex, and reacts more slowly than this. It's the forward rate alone, in the high-pressure limit, so a small molecule at a reactor's pressure can be far slower, and a surface far faster. The rates aren't checked against measurements, and an error of 10 kJ/mol changes one 8-fold at 300 °C. The methods share their entropies, whose error can be tenfold too, and isn't in the spread.", "200 °C": {"log10_of_the_rate_per_s": {"ωB97M-V": -19.1, "PBE0-D3(BJ)": -17.5, "r²SCAN-D4": -17.7, "ωB97M(2)": -19.8, "CCSD(T)": -20.1}, "spread_across_methods_in_powers_of_ten": 2.5, "in_ωB97M-V": {"set_by": "the saddle", "ΔH_kJ_per_mol": 201, "log10_of_the_prefactor_of_exp(−ΔH/RT)_per_s": 3.0}}, "300 °C": {"log10_of_the_rate_per_s": {"ωB97M-V": -15.2, "PBE0-D3(BJ)": -13.9, "r²SCAN-D4": -14.0, "ωB97M(2)": -15.7, "CCSD(T)": -16.0}, "spread_across_methods_in_powers_of_ten": 2.1, "in_ωB97M-V": {"set_by": "the saddle", "ΔH_kJ_per_mol": 201, "log10_of_the_prefactor_of_exp(−ΔH/RT)_per_s": 3.2}}, "400 °C": {"log10_of_the_rate_per_s": {"ωB97M-V": -12.4, "PBE0-D3(BJ)": -11.3, "r²SCAN-D4": -11.4, "ωB97M(2)": -12.8, "CCSD(T)": -13.0}, "spread_across_methods_in_powers_of_ten": 1.8, "in_ωB97M-V": {"set_by": "the saddle", "ΔH_kJ_per_mol": 203, "log10_of_the_prefactor_of_exp(−ΔH/RT)_per_s": 3.3}}}, "species": [{"species": "Ge2H6", "name": "digermane", "formula": "H6Ge2", "spin": "singlet", "starts_relaxed": {"by the learned potential": 16, "by DFT, until clearly higher": 4}, "in_PBE0-D3(BJ)": {"bonds_to_the_centre": [{"ligand": "H", "count": 3, "distances_Å": {"Ge–H": 1.528}, "bond_order": 0.97, "relaxed_force_constant_N_per_m": 267, "ligand's_intrinsic_charge_e": -0.07}, {"ligand": "GeH3", "count": 1, "distances_Å": {"Ge–Ge": 2.407}, "bond_order": 1.0, "relaxed_force_constant_N_per_m": 157, "ligand's_intrinsic_charge_e": 0.0}], "angles_degrees": {"Ge–Ge–H": [110], "H–Ge–H": [109]}, "centre's_charge_e": {"intrinsic": 0.21, "Bader": 1.01}, "dipole_moment_D": 0.0, "highest_filled_level_eV": -8.16, "orbital_gap_eV": 7.85, "zero_point_energy_kJ_per_mol": 121.1, "entropy_at_298_K_J_per_mol_K": 299, "strongest_harmonic_infrared_bands_[cm⁻¹,km/mol]": [[359, 33], [755, 451], [893, 123], [2136, 152], [2154, 460]], "atoms_Å": "Ge 0.000 0.000 0.000; H 0.716 -0.755 -1.120; H -1.397 0.384 -0.487; H -0.142 -0.933 1.202; Ge 1.244 1.969 0.609; H 1.383 2.902 -0.593; H 2.642 1.585 1.092; H 0.530 2.723 1.731"}}, {"species": "NH3", "name": "ammonia", "formula": "H3N", "smiles": "N", "spin": "singlet"}, {"species": "GeH2(GeH3)(NH2)", "name": "amino(germyl)germane", "formula": "H7Ge2N", "spin": "singlet", "starts_relaxed": {"by the learned potential": 24, "by DFT, until clearly higher": 2}, "in_PBE0-D3(BJ)": {"bonds_to_the_centre": [{"ligand": "H", "count": 2, "distances_Å": {"Ge–H": 1.531}, "bond_order": 0.95, "relaxed_force_constant_N_per_m": 264, "ligand's_intrinsic_charge_e": -0.09}, {"ligand": "GeH3", "count": 1, "distances_Å": {"Ge–Ge": 2.424}, "bond_order": 0.93, "relaxed_force_constant_N_per_m": 147, "ligand's_intrinsic_charge_e": -0.06}, {"ligand": "NH2", "count": 1, "distances_Å": {"Ge–N": 1.844}, "bond_order": 0.92, "relaxed_force_constant_N_per_m": 305, "ligand's_intrinsic_charge_e": -0.32}], "angles_degrees": {"Ge–Ge–H": [110], "Ge–Ge–N": [115], "H–Ge–H": [110], "H–Ge–N": [106]}, "centre's_charge_e": {"intrinsic": 0.55, "Bader": 1.27}, "dipole_moment_D": 0.84, "highest_filled_level_eV": -7.0, "orbital_gap_eV": 6.51, "zero_point_energy_kJ_per_mol": 170.1, "entropy_at_298_K_J_per_mol_K": 349, "strongest_harmonic_infrared_bands_[cm⁻¹,km/mol]": [[594, 222], [759, 342], [2121, 142], [2137, 214], [2145, 234]], "atoms_Å": "Ge 0.000 0.000 0.000; H -0.792 -1.003 -0.843; H -0.494 1.421 -0.277; Ge 2.360 -0.167 -0.526; H 3.173 0.788 0.353; H 2.633 0.182 -1.991; H 2.867 -1.589 -0.270; N -0.427 -0.356 1.759; H -0.180 -1.292 2.048; H -0.002 0.290 2.411"}}, {"species": "H2", "name": "hydrogen", "formula": "H2", "smiles": "[H][H]", "spin": "singlet"}], "run_times": ["search over shapes, conformers and spins, with the learned potential OrbMol-v2, 4 runs (2 to 10 atoms): 10 to 56 s each on 4 vCPUs (AMD EPYC).", "PBE0-D3(BJ) relaxations and vibrations, in the DFT code, 4 runs (2 to 10 atoms): 3 to 269 s each on 4 vCPUs (AMD EPYC).", "single points in four functionals, with PBE0's charges and bond orders, in the DFT code, 5 runs (2 to 12 atoms): 10 to 125 s each on 4 vCPUs (AMD EPYC).", "CCSD(T) in a triple-zeta basis, and MP2 in a quadruple-zeta one, in the DFT code (8 atoms): 24 s on 8 vCPUs (AMD EPYC).", "CCSD(T) in a triple-zeta basis, and MP2 in a quadruple-zeta one, in the DFT code, 2 runs (2 to 4 atoms): 3 s each on 4 vCPUs (AMD EPYC).", "CCSD(T) in a triple-zeta basis, and MP2 in a quadruple-zeta one, in the DFT code, 2 runs (10 to 12 atoms): 30 to 47 s each on 16 vCPUs (AMD EPYC).", "search for the saddle point, with the learned potential OrbMol-v2 (12 atoms): 165 s on 4 vCPUs (AMD EPYC).", "PBE0-D3(BJ) saddle search and vibrations, in the DFT code (12 atoms): 552 s on 4 vCPUs (AMD EPYC)."]}